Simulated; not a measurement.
{"formula": "SrCr2O7", "space_group": "P4_2/nmc", "property": "orbital make-up of the electronic states", "method": {"name": "r²SCAN, with Löwdin's projections of the states", "program": "our DFT code", "known_error": "In our tests on 61 crystals, our DFT code and VASP agreed within 0.05 eV on a centre and 1 point on a share nine times in ten, but another choice of orbitals often changes a share by 10 to 60% of itself, and typically moves a centre by 0.1 eV, or by 0.3 for an early metal's d and 0.7 for a metal's p."}, "notes": ["Our DFT code projects the states on free atoms' orbitals, made orthogonal by Löwdin's method, and our own script averages over energy, so counts and shares are approximate.", "A shell's centre is the mean energy of the middle 80% of its filled states, over all its element's atoms, and its marks are the means around their 10% and 90% points. Its count includes its share of the bonds, so a formally empty shell has one too.", "What a shell has below the lowest energy that is counted, as in the 2s bands of N, O and F, is left out, so its count can be short.", "Energies are from the valence-band top, and states are counted down to −12 eV. A shell may have gaps between its marks, so its centre is a mean and needn't be a level. Weight in a distant band can pull a mark far out, and the centre too.", "The shares of the highest filled and the lowest empty state are means over any states that are degenerate with them. Those within 0.3 eV can differ, since a flatter band nearby can outweigh that state.", "The rest of the states lies in shells that aren't named, such as most elements' outer s, or in no orbital, as between the atoms. Most metals' empty p shells aren't projected on, so their neighbours' counts and shares take in part of that weight.", "The empty d shell of Sr is projected on for the shares, and not for the counts.", "The d shell of Sr is wide enough to take in part of the neighbours' states, so its weight in the filled states can be too high.", "The remaining notes are on the crystal's structure and ground state.", "In a chromate or an alkali metal's vanadate, the gap in r²SCAN can be too wide, as four were by 15 to 23% in our tests."], "values": {"filled_shells": {"Cr 3d": {"electrons_per_atom": 3.9, "centre_eV": -3.55, "lower_mark_eV": -4.4, "upper_mark_eV": -2.5}, "O 2p": {"electrons_per_atom": 4.7, "centre_eV": -2.02, "lower_mark_eV": -4.0, "upper_mark_eV": -0.3}}, "shares_within_0.3_eV_of_the_valence_band_top_percent": {"O 2p": 98, "Cr 3d": 1, "Sr 4d": 1, "the rest": 1}, "shares_within_0.3_eV_of_the_conduction_band_bottom_percent": {"Cr 3d": 56, "O 2p": 37, "Sr 4d": 2, "the rest": 4}, "shares_of_the_highest_filled_state_percent": {"O 2p": 99, "the rest": 1}, "shares_of_the_lowest_empty_state_percent": {"Cr 3d": 57, "O 2p": 35, "Sr 4d": 5, "the rest": 3}}, "structure": {"origin_choice": 2, "cell": {"a": 11.153, "c": 9.598}, "sites": [["Sr", "8f", 0.0509, 0.9491, 0.25], ["Cr", "8g", 0.25, 0.1115, 0.517], ["Cr", "8g", 0.25, 0.6005, 0.9471], ["O", "4c", 0.75, 0.25, 0.1064], ["O", "4d", 0.25, 0.25, 0.4302], ["O", "8g", 0.25, 0.0059, 0.3988], ["O", "8g", 0.25, 0.5983, 0.1172], ["O", "16h", 0.0356, 0.6319, 0.6101], ["O", "16h", 0.1053, 0.1336, 0.1134]], "relaxed_in": "r²SCAN", "starting_structure": "a measured one from the Crystallography Open Database"}, "ground_state": {"method": "r²SCAN", "program": "our DFT code", "energy_above_hull_meV_per_atom": 0, "magnetic_order": "none"}, "run_times": {"this_property": ["Our DFT code, r²SCAN single point with density of states, 2 runs (80 atoms, 3×3×3 k-mesh, 150-point k-mesh for the density of states): 2.3 to 3.8 min each on 16 vCPUs (AMD EPYC).", "Of these, the runs added for the analysis of the shells (methods run: r²SCAN) used 37 vCPU-minutes.", "Of these, the runs added for the analysis of the band edges (methods run: r²SCAN) used 61 vCPU-minutes.", "A calculation may also rest on runs that weren't added for it."]}}